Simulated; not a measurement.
{"formula": "CuGa3As2Te2", "space_group": "P-4m2", "property": "point defect", "of": {"defect": "As on Te's site"}, "method": {"name": "r²SCAN+rVV10 supercell at one k-point, searched from several starting structures in PBEsol, corrected for its size, and set against HSE06's band edges", "program": "VASP 6.6.1, with our DFT code for the band edges and the permittivity, and pydefect 0.10.1 for the correction", "known_error": "This sort of defect wasn't checked systematically, but donors' levels deeper than 0.1 eV were 0.4 eV from measured ones on average, and anion vacancies' 0.6 eV; formation energies were 0.5 eV off for Schottky and Frenkel pairs, nearly all in halides, and a like calculation of neutral oxygen vacancies was 0.8 eV off."}, "notes": ["Charges from +1 to −1 were calculated, in a supercell of 64 atoms whose images lie 11.6 Å apart. There, at one mean-value k-point, away from Γ, VASP relaxed eight defect structures with PBEsol, and then, with r²SCAN+rVV10, the best at each charge that the defect held. A relaxation stops, often at its first step in the second functional, once it is predicted to gain under 4 meV more in the first or 8 meV in the second, and that gain is counted. One that runs out of steps may have up to 50 meV left. The size correction (after Kumagai and Oba) uses a static permittivity of 12.3 to 12.5 by axis, from our DFT code's perturbation theory with r²SCAN. That functional gives this crystal a direct gap of only 0.42 eV, so the permittivity is a rough one, from a coarse k-mesh that avoids the points of high symmetry.", "Only the nearest neighbours are listed, so longer bonds may be left out.", "The remaining notes are on the crystal's structure and ground state.", "r²SCAN+rVV10 puts Cu's and Ag's filled d levels too high, so such a compound's gap is typically 0.6 to 1.1 eV too narrow, and can close.", "With spin–orbit coupling a gap in r²SCAN+rVV10 is usually too narrow, so it needn't be nearer the real one than the gap without."], "structure": {"cell": {"a": 4.098, "c": 11.733}, "sites": [["Cu", "1a", 0, 0, 0], ["Ga", "1d", 0, 0, 0.5], ["Ga", "2f", 0.5, 0.5, 0.2653], ["As", "2g", 0, 0.5, 0.3822], ["Te", "2g", 0, 0.5, 0.8742]], "relaxed_in": "r²SCAN+rVV10", "starting_structure": "a calculated one, made by putting other elements into a structure from the Materials Project or the Crystallography Open Database and relaxing it with the learned potential PET-OMat"}, "values": {"host_band_gap_eV": 0.93, "stable_charges": [0, -1], "transition_levels": [{"charges": "0/-1", "above_valence_band_eV": 0.04, "below_conduction_band_eV": 0.9, "kind": "shallow acceptor"}], "formation_energy_with_fermi_level_at_valence_band_top_eV": {"0": 0.62, "-1": 0.65}, "formation_energy_with_fermi_level_in_mid_gap_eV": 0.19, "growth_for_these_energies": {"favours_the_defect": "most", "chemical_potentials_from_elements_at_0_K_eV": {"As": 0.0, "Te": -0.2}, "in_equilibrium_with": ["the phases into which the crystal would decompose, in its place", "elemental As", "elemental Cu", "solid GaAs from the Materials Project", "solid CuGaTe₂ from the Materials Project"]}, "opposite_growth": {"chemical_potentials_from_elements_at_0_K_eV": {"As": -0.33, "Te": -0.28}, "in_equilibrium_with": ["the phases into which the crystal would decompose, in its place", "solid GaAs from the Materials Project", "solid GaTe from the Materials Project"], "adds_to_formation_energy_eV": 0.25}}, "ground_state": {"method": "r²SCAN+rVV10", "program": "our DFT code", "energy_above_hull_meV_per_atom": 16, "magnetic_order": "none"}, "notes_on_the_results": {"notes": ["Aligned by the mean electrostatic potential, HSE06's valence-band top lies 0.34 eV below r²SCAN+rVV10's, and its conduction-band bottom 0.20 eV above r²SCAN+rVV10's, whose gap is 0.40 eV with the supercell's settings. These values leave out spin–orbit coupling, which narrows the ground state's gap by 0.12 eV. Unless it is said below, a deep level stays put while those edges move, so its depth changes by that edge's shift.", "The level (0/−1) is shallow: no deeper state of its hole was found by a search that began in PBEsol, and a hydrogen-like model with a calculated band mass of 0.4 free-electron masses binds it by roughly 0.035 eV.", "At a charge of −1, it has 2 Cu at 2.34 Å and 2 Ga at 2.41 Å, where Te had 2 Cu at 2.53 Å and 2 Ga at 2.62 Å.", "These energies put the crystal 16 meV per atom above its competing phases of other formulas, which is within the functional's error, so it is taken as level with them, which narrows the chemical potentials' range or fixes them.", "With the Fermi level less than 0.28 eV below the conduction-band bottom its energy is below zero, so it would form until it had pushed the Fermi level back."]}, "run_times": {"this_property": ["Our DFT code, r²SCAN single point, 2 runs (8 atoms): 11 s (50 k-points) and 14 s (196 k-points) on 4 vCPUs (AMD EPYC).", "Our DFT code, r²SCAN single point with band energies, 3 runs (8 atoms): from 11 s (147 k-points, bands at 4 k-points) to 30 s (128 k-points, bands at 85 k-points) on 4 vCPUs (AMD EPYC), summing to 54 s.", "Our DFT code, HSE06 single point with band energies (8 atoms, 147 k-points, bands at 3 k-points): 2.0 min on 16 vCPUs (AMD EPYC).", "Our DFT code, HSE06 single point (8 atoms, 147 k-points): 60 s on 16 vCPUs (AMD EPYC).", "Our DFT code, r²SCAN DFPT permittivity and Born charges with their ground state (8 atoms, 50 k-points): 6.3 min on 4 vCPUs (AMD EPYC).", "Our DFT code, r²SCAN DFPT Γ-point phonons with their ground state (8 atoms, 50 k-points): 22 min on 4 vCPUs (AMD EPYC).", "pydefect, finite-size charge corrections, 7 runs: 2 to 3 s each on 4 vCPUs (AMD EPYC), summing to 16 s.", "Its runs, timed or not, include those on the perfect crystal, and any on an element, but not those behind its hull of competing phases."]}}